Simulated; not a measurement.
{"formula": "HfPd", "space_group": "Pm-3m", "property": "surface energy and work function", "of": {"face": "(1 1 0)", "terminations": ["HfPd, with HfPd at 2.34 Å beneath it as cut", "HfPd, with HfPd at 2.34 Å beneath it as cut"]}, "method": {"name": "r²SCAN on a slab", "program": "dft", "known_error": "In our r²SCAN tests, work functions were 0.2 eV too low on average and up to 0.7 (37 faces of 16 crystals), and five elements' mean surface energies within 21% of measurement; compounds' are untested."}, "notes": ["The surface stress is rough: in our test on one face of a metal, it went from 0.8 to 1.9 N/m with the mesh and the thickness.", "The cut breaks 25.8 Hf–Pd (2.87 Å), 12.9 Hf–Hf (3.31 Å) and 12.9 Pd–Pd (3.31 Å) bonds per nm², for the two new faces together.", "The slab's two sides end in the same planes, but their atoms may lie differently, so its energy and stress are their means, and any pair of numbers has one for each.", "The slab is bare and stoichiometric. A learned potential (PET-OMat) chose its cut and starting positions, from which r²SCAN relaxed it. A reconstruction may have been missed, and no other thickness was tried.", "The values leave out spin–orbit coupling."], "values": {"mean_surface_energy_J_per_m2": 1.5, "work_function_eV": [3.95, 3.95], "mean_tensile_surface_stress_averaged_over_directions_N_per_m": 3.9, "outer_atoms_move_out_from_slab_middle_A": [{"Hf": 0.09, "Pd": -0.17}, {"Hf": 0.24, "Pd": -0.12}]}, "structure": {"cell": {"a": 3.309}, "sites": [["Hf", "1a", 0, 0, 0], ["Pd", "1b", 0.5, 0.5, 0.5]], "relaxed_in": "r²SCAN", "starting_structure": "a calculated one from the Open Quantum Materials Database", "slab": {"atoms": 14, "thickness_A": 16.4, "surface_cell": {"a": 3.31, "b": 4.68, "gamma": 90.0}}}, "ground_state": {"method": "r²SCAN", "program": "dft", "energy_above_hull_meV_per_atom": 87, "magnetic_order": "none"}, "notes_on_the_results": {"notes": ["The remaining notes are on the crystal's structure and ground state.", "The crystal lies 87 meV per atom above another structure of this formula, one built by analogy in space group Cmcm."]}, "run_times": {"this_property": ["The learned potential PET-OMat, first guess at the structure, which DFT may not use (2 atoms): 9 s on 4 vCPUs (AMD EPYC).", "The learned potential PET-OMat, screening and relaxations of candidate slabs, 3 runs (at most 112 atoms): from 38 s (1 face) to 3.3 min (7 faces) on 16 vCPUs (AMD EPYC), summing to 4.7 min.", "r²SCAN relaxation in a fixed cell, 5 runs (cell with vacuum): from 15 s (10 atoms, 121 k-points, 4 steps) to 67 s (32 atoms, 40 k-points, 5 steps) on 16 vCPUs (AMD EPYC), summing to 3.0 min.", "r²SCAN single point, 4 runs (cell with vacuum): from 25 s (20 atoms, 144 k-points) to 82 s (32 atoms, 84 k-points) on 16 vCPUs, summing to 3.5 min.", "r²SCAN single point, 6 runs: from 12 s (2 atoms, 5,780 k-points) to 71 s (4 atoms, 2,856 k-points) on 4 vCPUs (AMD EPYC), summing to 3.6 min.", "Together these used 3.2 vCPU-hours.", "These runs were for 5 cuts of its faces together."]}}